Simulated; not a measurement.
{"formula": "OsC3O3I2", "space_group": "C2/m", "property": "electric field gradients and quadrupole couplings", "method": {"name": "r²SCAN+rVV10", "program": "dft", "known_error": "These runs use's own PAW data, which differ from the ground state's."}, "notes": ["The gradients are for atoms at rest. Vzz is the tensor's principal value of largest size. A coupling is the size of eQVzz/h, for the isotope's tabulated quadrupole moment Q (Stone, IAEA, INDC(NDS)-0833, 2021). A site's number counts its element's sites in the structure's order.", "Spin–orbit coupling is left out, which can move the gradients at and beside Os and I. In our tests it moved some heavy elements' by next to nothing, and Bi's in Bi₂Se₃ by over half.", "We haven't compared a gradient at Os with measurement, so the known error doesn't cover it.", "The remaining notes are on the crystal's structure and ground state.", "In a crystal of molecules, the gap in r²SCAN+rVV10 was typically 35 to 45% narrower than by G₀W₀ in our tests.", "With spin–orbit coupling a gap in r²SCAN+rVV10 is usually too narrow, so it needn't be nearer the real one than the gap without."], "values": {"sites": {"Os": {"Vzz_1e21_V_per_m2": -10.1, "asymmetry": 0.31, "Vzz_axis": "at 76° to its shortest bond (to C)", "isotope": "189Os", "quadrupole_coupling_size_MHz": 210, "highest_NQR_line_MHz": 107}, "C1": {"Vzz_1e21_V_per_m2": -6.62, "asymmetry": 0.02}, "C2": {"Vzz_1e21_V_per_m2": -6.62, "asymmetry": 0.01}, "O1": {"Vzz_1e21_V_per_m2": -1.5, "asymmetry": 0.05, "isotope": "17O", "quadrupole_coupling_size_MHz": 0.925, "highest_NQR_line_MHz": 0.278}, "O2": {"Vzz_1e21_V_per_m2": -1.44, "asymmetry": 0.49, "isotope": "17O", "quadrupole_coupling_size_MHz": 0.894, "highest_NQR_line_MHz": 0.257}, "I1": {"Vzz_1e21_V_per_m2": -64.9, "asymmetry": 0.4, "isotope": "127I", "quadrupole_coupling_size_MHz": 1080, "highest_NQR_line_MHz": 315}, "I2": {"Vzz_1e21_V_per_m2": 66.9, "asymmetry": 0.03, "isotope": "127I", "quadrupole_coupling_size_MHz": 1113, "highest_NQR_line_MHz": 334}}}, "structure": {"cell": {"a": 10.949, "b": 7.734, "c": 9.567, "beta": 107.82}, "sites": [["Os", "4i", 0.07, 0, 0.2264], ["C", "4i", 0.242, 0, 0.2202], ["C", "8j", 0.0986, 0.1819, 0.365], ["O", "4i", 0.3468, 0, 0.2227], ["O", "8j", 0.1118, 0.2969, 0.4429], ["I", "4g", 0, 0.2411, 0], ["I", "4i", 0.1798, 0, 0.7617]], "relaxed_in": "r²SCAN+rVV10", "starting_structure": "a calculated one from the Materials Project"}, "ground_state": {"method": "r²SCAN+rVV10", "program": "dft", "energy_above_hull_meV_per_atom": 39, "magnetic_order": "none"}, "notes_on_the_results": {"notes": ["By Löwdin's projections in the DFT code, Os's d orbitals hold 6.81 electrons, and dxy + dx²−y² − (dxz + dyz)/2 − dz² is −0.03, with z along the axis of Vzz. These counts move charge from anions to cations, so they compare only between sites with like neighbours, and to about 0.03 electron. A positive imbalance makes Vzz more positive, but uneven p orbitals, which aren't counted, often outweigh it."]}, "run_times": {"this_property": ["r²SCAN+rVV10 single point with electric field gradients (18 atoms, 96 k-points): 17 s on 4 vCPUs (Intel Xeon).", "r²SCAN+rVV10 single point (18 atoms, 96 k-points): 18 s on 16 vCPUs (AMD EPYC).", "Together these used 5.9 vCPU-minutes."]}}